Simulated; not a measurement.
{"formula": "Zr4InSnC2", "space_group": "P-6m2", "property": "phonon-limited electrical resistivity", "method": {"name": "Harmonic phonons and their coupling to the electrons by linear response in PBEsol, with spin–orbit coupling, and then the Boltzmann equation, whose result our own script scales to the converged plasma energy", "program": "dft", "known_error": "In our tests on 16 heavy metals it gave 0.6 to 1.3 times the measured resistivities, and typically 0.85 times."}, "notes": ["The mesh of phonons stands for a supercell 13 Å wide. The electrons' smearing of 0.4 eV, with which the phonons were calculated, can hide a weak charge-density wave. For the sums over the Fermi surface, the phonons and their coupling were interpolated onto a much denser mesh.", "The resistivity that is given without an axis is the inverse of the conductivity's mean over directions, the mean free path is a mean too, and the plasma energy a root mean square.", "The wire is a square one along the best of three directions at right angles, whose walls scatter every electron diffusely. Wires in other directions may differ: in our two tests on cubic metals, they gave up to 7% more in NiAl, and about twice as much in ReO₃.", "In our tests on 19 superconductors, which were without spin–orbit coupling, λ in PBEsol missed the value inferred from experiment by a factor of 1.4 on average.", "It's in PBEsol since we don't run r²SCAN's linear response with spin–orbit coupling."], "caution": "Some of these results are doubtful; see the notes after them.", "structure": {"cell": {"a": 3.374, "c": 14.809}, "sites": [["Zr", "2g", 0, 0, 0.3365], ["Zr", "2h", "1/3", "2/3", 0.1693], ["In", "1a", 0, 0, 0], ["Sn", "1d", "1/3", "2/3", 0.5], ["C", "2i", "2/3", "1/3", 0.252]], "relaxed_in": "r²SCAN", "starting_structure": "a calculated one from the Open Quantum Materials Database"}, "values": {"resistivity_300K_microohm_cm": 20, "resistivity_by_axis_300K_microohm_cm": {"a": 16, "c": 42}, "resistivity_rise_300K_percent_per_K": 0.39, "resistivity_77K_microohm_cm": 2.7, "resistivity_of_8nm_wire_along_best_of_three_axes_300K_microohm_cm": 27, "current_weighted_mean_free_path_300K_nm": 11, "drude_lifetime_300K_fs": 18, "electronic_thermal_conductivity_by_wiedemann_franz_300K_W_per_m_K": 37, "plasma_energy_eV": 3.7, "plasma_energy_by_axis_eV": {"a": 4.1, "c": 2.6}, "root_mean_square_fermi_speed_1e6_m_per_s": 0.54, "states_of_both_spins_at_fermi_level_per_eV_per_atom": 0.32, "electron_phonon_coupling_lambda": 0.24, "transport_electron_phonon_coupling": 0.25, "phonon_energy_below_which_half_of_the_transport_coupling_lies_meV": 21, "phonon_energy_below_which_half_of_the_resistivity_at_77K_lies_meV": 13}, "ground_state": {"method": "r²SCAN", "program": "dft", "energy_above_hull_meV_per_atom": 0, "magnetic_order": "none"}, "notes_on_the_results": {"notes": ["The values aren't for the structure given, but for the one to which it relaxes again in PBEsol without spin–orbit coupling, where its volume is 2.7% smaller.", "In μΩ cm, the resistivity is 1207 times the transport coupling, λ_tr, over the square of the plasma energy in eV, times 0.90 for how fully 300 K excites the phonons, and times 0.96 for the rest: the current favours the states that scatter least, and the bands change within kT of the Fermi level. The rise with temperature and the value at 77 K are by Ziman's formula, which at 77 K lay 10 to 80% above the full Boltzmann equation in our tests.", "The mean free path isn't scaled to the converged plasma energy, and its convergence with the mesh for the Fermi surface wasn't checked. With an eighth of the points on the mesh for the Fermi surface, the resistivity comes out within 1%, and the wire's differs by under 1%. The full mesh's density of states is within 3% of the converged one. The phonons' own mesh wasn't refined. At q = (0, 0, 0.5) and q = (0.5, 0, 0.5) in the reciprocal axes of the cell that is given, where a distortion would double the primitive cell, the phonons are merely interpolated, so an instability there could be missed."]}, "run_times": {"this_property": ["PBEsol single point, 2 runs (8 atoms): 7 s (98 k-points) and 19 s (900 k-points) on 4 vCPUs (Intel Xeon).", "PBEsol relaxation (8 atoms, 363 k-points, 6 steps): 21 s on 4 vCPUs (Intel Xeon).", "PBEsol+SOC DFPT electron–phonon coupling with its ground state, Boltzmann resistivity and Eliashberg equations (8 atoms, 128 k-points, 16-point q-mesh, 3,456-point fine k- and q-mesh): 53 min on 60 vCPUs (Intel Xeon).", "Together these used 53 vCPU-hours."]}}